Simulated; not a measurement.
{"material": "amorphous SiO₂/largely crystalline HfO₂ with an oxide layer of 50% Ce and 50% Y", "family": "dipole layers between amorphous silica and largely crystalline hafnia", "design": {"dopant": "Y", "codopant": "Ce", "share": 50}, "added_cations_1e14_per_cm2": {"Ce": 3.63, "Y": 3.63}, "method": "Learned potentials made this structure. NEP89 quenched the two films, and PET-MAD relaxed them, and then, with every mass set to 25 u, melted the middle of the stack at 5000 K, held it at 3200 K for 4.5 ps, cooled it to 1400 K in 9 ps and then to 100 K, and relaxed it. r²SCAN at 500 eV (PAW, Γ point, dipole correction) then relaxed it for up to 12 steps, towards 0.12 eV/Å. Atoms tagged 0 stayed where the potentials put them, and those tagged 2 moved as one body. The undoped stacks' and crystalline oxides' values were calculated beforehand in the DFT code, with the same PAW files. A threshold shift is the vacuum step of a blank, which is the same stack with a layer of HfO₂, less this stack's.", "check_against_measurements": "This method missed its check: for six elements, differences between mean shifts were 0.32 V off, where 0.25 was allowed and predicting no change gives 0.44. That supports a large change's direction, and not its size. The other quantities are unchecked. No measured shift was compared for Ce. Measured with Y alone, in other stacks: −0.14 V for 0.1 nm of its oxide, and −0.22 V for 0.7 nm (Zheng et al., IEEE Transactions on Electron Devices, 2022).", "limits": "There is no silicon channel, gate metal or fixed charge, and the layer was put at the interface by hand. The potentials have no explicit long-range electrostatics. PET-MAD's energies favour large dipoles more than r²SCAN's do, so it probably exaggerates differences between layers. The slab's free faces can set its gap. The melt's height is fixed by an assumed volume for each oxide, which the added thickness mostly repeats.", "note": "This is one small glass. Its step scatters from glass to glass by 0.6 to 1.2 V, depending on the layer, so only the mean of many is a prediction. A state's shares are as the DFT code divides it among the atoms, and another division would give other shares.", "zero_of_the_shifts": "The blank only adds HfO₂ to HfO₂, which should shift nothing, yet its vacuum step lies 0.26 ± 0.05 V from that of the stack with no layer, for an unknown cause. So the zero of these shifts is unsure by about that much, and those from the blank were mostly more negative than the measured ones.", "threshold_shift_of_all_cells_V": {"mean": -0.413, "standard_error": 0.062, "cells": 125, "mean_from_the_stack_with_no_layer": -0.145}, "r2SCAN": {"vacuum_step_hafnia_less_silica_eV": -1.06, "slab_gap_eV": 1.199, "highest_filled_state_shares": {"O": 0.95, "Si": 0.0, "Hf": 0.05, "Ce": 0.0, "Y": 0.0}, "lowest_empty_state_shares": {"O": 0.04, "Si": 0.0, "Hf": 0.0, "Ce": 0.96, "Y": 0.0}, "threshold_shift_V": 0.312, "largest_force_left_eV_per_angstrom": 0.06, "dopants": {"Ce": {"effective_coordination_number": 4.64, "oxygen_bond_angstrom": 2.217, "share_of_its_oxygens_on_Si": 0.48, "share_of_its_oxygens_on_Hf": 0.57}, "Y": {"effective_coordination_number": 5.74, "oxygen_bond_angstrom": 2.296, "share_of_its_oxygens_on_Si": 0.79, "share_of_its_oxygens_on_Hf": 0.32}}, "Si_O_Si_bridges": 38, "oxygens_on_one_Si": 20, "O_O_bonds": 0}, "structure_from_the_learned_potentials": {"cell_angstrom": [10.5, 10.5, 29.0], "elements": "O Si Si O Si Si O O O O O O O O Si Si O Si O O Si O Si O O O O O O O O O Si Si Si Si O Si O O O O O O O O O Si Si Si O O Si O Si Si Si O O Si O Si O O O O O O O O Si O O O O Hf O Hf Hf O O Hf O O Hf O O O O O O O O O Hf O O O O Hf Hf O Hf Hf Hf O O Hf O Hf O O Hf Hf Hf O Hf O Hf Hf O Hf O O O O O O O O O O O O Hf O O Hf O O Hf Hf O O O O O O Ce O Y Y Ce O O O O O Ce O O O O Y Y Ce", "tags": "0011110101001001111010101000011110000011100111111000010001011110000010012121122121112112222211121212122112222122222112121111111221211112222112121111111111111111111111", "positions_angstrom": [[3.792, 8.636, 7.565], [7.759, 6.128, 5.832], [9.031, 1.002, 9.137], [5.629, 6.695, 14.473], [10.35, 8.811, 8.728], [2.199, 9.084, 10.676], [2.529, 9.743, 5.636], [4.033, 5.326, 9.803], [0.84, 8.974, 7.439], [9.645, 7.378, 8.807], [9.82, 1.981, 7.967], [0.315, 0.647, 5.947], [0.696, 9.016, 10.092], [5.934, 2.507, 5.541], [5.158, 8.145, 8.306], [4.482, 7.586, 15.21], [4.44, 3.507, 12.047], [3.126, 1.148, 9.031], [6.62, 2.058, 12.361], [5.305, 6.587, 7.924], [10.09, 1.869, 11.954], [7.894, 6.068, 7.443], [3.71, 6.469, 10.958], [7.062, 10.428, 5.496], [5.93, 2.967, 9.923], [6.581, 5.103, 5.384], [7.075, 1.338, 7.694], [5.059, 8.904, 5.258], [7.426, 7.683, 5.423], [5.295, 8.78, 9.752], [2.847, 7.479, 14.952], [3.957, 3.875, 15.346], [5.95, 3.287, 11.544], [0.003, 4.905, 5.971], [1.467, 10.311, 6.72], [2.9, 5.617, 5.765], [6.392, 8.9, 7.563], [5.436, 4.038, 5.849], [2.934, 8.581, 18.054], [2.085, 9.004, 12.31], [7.479, 0.994, 9.88], [0.161, 3.307, 5.817], [8.515, 2.015, 5.645], [5.12, 7.038, 11.613], [1.129, 1.909, 12.398], [9.934, 1.247, 10.469], [0.082, 7.76, 15.154], [4.781, 2.485, 15.241], [6.148, 1.645, 8.997], [7.073, 1.446, 6.075], [10.377, 5.223, 7.57], [4.625, 1.343, 8.273], [3.629, 8.592, 5.929], [6.853, 4.566, 12.076], [6.535, 8.962, 5.924], [9.963, 1.967, 6.347], [4.356, 5.309, 8.188], [0.834, 4.848, 10.793], [9.2, 5.596, 5.25], [9.784, 4.924, 11.159], [2.989, 10.369, 10.071], [5.63, 8.579, 11.299], [9.237, 9.98, 8.625], [1.372, 5.433, 5.297], [4.016, 4.548, 5.178], [2.956, 5.472, 7.39], [5.168, 4.098, 7.464], [2.117, 0.875, 7.794], [6.535, 4.247, 17.475], [3.246, 7.139, 5.357], [9.157, 5.873, 8.422], [2.762, 2.474, 9.849], [4.357, 7.326, 23.822], [6.091, 2.052, 18.88], [0.859, 10.14, 23.777], [6.272, 0.108, 19.791], [4.386, 3.713, 20.017], [0.859, 3.52, 22.287], [4.359, 8.772, 22.3], [1.322, 4.827, 14.193], [6.111, 4.935, 21.806], [2.715, 9.937, 19.604], [7.978, 8.865, 14.149], [4.722, 9.174, 15.022], [4.358, 3.52, 22.29], [5.085, 9.748, 12.257], [1.602, 5.973, 17.099], [6.11, 10.185, 21.816], [0.858, 4.886, 23.762], [7.856, 10.14, 23.777], [7.861, 4.887, 23.762], [2.609, 4.934, 21.806], [4.23, 0.821, 19.966], [10.365, 8.872, 17.685], [3.996, 2.174, 18.502], [7.856, 2.082, 23.818], [9.491, 6.064, 12.292], [7.856, 7.327, 23.821], [4.835, 6.991, 16.704], [6.107, 6.182, 23.392], [8.982, 8.779, 15.834], [4.356, 2.08, 23.82], [0.859, 8.774, 22.303], [0.646, 0.858, 16.909], [2.055, 4.254, 15.936], [2.609, 2.406, 22.005], [9.609, 7.659, 22.011], [7.858, 8.773, 22.301], [9.607, 10.186, 21.821], [6.695, 5.915, 16.285], [6.107, 7.659, 22.01], [2.608, 10.186, 21.818], [9.608, 6.181, 23.392], [9.607, 0.939, 23.402], [2.608, 6.182, 23.392], [2.459, 0.832, 18.125], [9.56, 2.578, 19.565], [0.858, 2.082, 23.817], [9.605, 9.704, 19.526], [6.108, 0.935, 23.399], [4.82, 1.748, 16.701], [1.519, 7.97, 16.688], [1.039, 2.55, 16.061], [7.907, 3.679, 20.162], [0.739, 3.571, 20.114], [0.125, 0.908, 18.974], [1.636, 10.014, 15.749], [9.607, 2.407, 22.007], [4.362, 10.138, 23.774], [7.854, 7.419, 16.684], [4.359, 4.886, 23.763], [2.786, 3.684, 17.894], [6.398, 6.419, 18.911], [0.916, 9.036, 20.198], [5.018, 7.823, 18.581], [9.609, 4.934, 21.805], [6.106, 2.407, 22.006], [7.857, 3.521, 22.288], [2.609, 7.66, 22.01], [4.418, 8.883, 20.217], [6.211, 4.544, 19.51], [2.608, 0.937, 23.4], [7.833, 9.012, 20.185], [0.858, 7.326, 23.821], [7.787, 5.239, 14.751], [8.208, 0.883, 19.422], [5.981, 9.594, 18.158], [6.43, 2.566, 15.034], [2.31, 5.126, 19.43], [2.956, 7.699, 10.217], [7.323, 6.649, 12.971], [1.09, 6.724, 13.357], [7.338, 1.921, 17.136], [9.127, 2.895, 17.681], [8.86, 5.09, 9.808], [4.043, 1.515, 14.164], [3.816, 6.338, 19.418], [9.092, 1.259, 13.073], [3.153, 10.136, 13.966], [9.109, 0.317, 16.362], [9.462, 3.442, 11.867], [2.836, 5.907, 12.158], [7.219, 8.501, 11.588], [7.292, 10.436, 12.747], [7.964, 3.347, 13.62], [2.402, 3.58, 11.672]]}, "structure_after_r2SCAN": {"cell_angstrom": [10.5, 10.5, 29.0], "elements": "O Si Si O Si Si O O O O O O O O Si Si O Si O O Si O Si O O O O O O O O O Si Si Si Si O Si O O O O O O O O O Si Si Si O O Si O Si Si Si O O Si O Si O O O O O O O O Si O O O O Hf O Hf Hf O O Hf O O Hf O O O O O O O O O Hf O O O O Hf Hf O Hf Hf Hf O O Hf O Hf O O Hf Hf Hf O Hf O Hf Hf O Hf O O O O O O O O O O O O Hf O O Hf O O Hf Hf O O O O O O Ce O Y Y Ce O O O O O Ce O O O O Y Y Ce", "tags": "0011110101001001111010101000011110000011100111111000010001011110000010012121122121112112222211121212122112222122222112121111111221211112222112121111111111111111111111", "positions_angstrom": [[3.792, 8.636, 7.565], [7.759, 6.128, 5.832], [9.008, 0.963, 9.091], [5.656, 6.469, 14.298], [10.35, 8.794, 8.715], [2.226, 9.021, 10.62], [2.529, 9.743, 5.636], [4.062, 5.266, 9.789], [0.84, 8.974, 7.439], [9.637, 7.37, 8.821], [9.82, 1.981, 7.967], [0.315, 0.647, 5.947], [0.706, 8.985, 10.076], [5.934, 2.507, 5.541], [5.158, 8.145, 8.306], [4.461, 7.297, 15.017], [4.548, 3.5, 11.97], [3.127, 1.133, 9.034], [6.711, 2.007, 12.215], [5.305, 6.587, 7.924], [10.181, 1.801, 11.899], [7.894, 6.068, 7.443], [3.774, 6.41, 10.931], [7.062, 10.428, 5.496], [6.018, 2.977, 9.835], [6.581, 5.103, 5.384], [7.075, 1.338, 7.694], [5.059, 8.904, 5.258], [7.426, 7.683, 5.423], [5.238, 8.826, 9.728], [2.837, 7.192, 14.763], [3.932, 3.724, 15.097], [6.046, 3.272, 11.453], [0.003, 4.905, 5.971], [1.467, 10.311, 6.72], [2.9, 5.617, 5.765], [6.392, 8.9, 7.563], [5.436, 4.038, 5.849], [2.922, 8.164, 17.842], [2.136, 8.908, 12.248], [7.446, 0.882, 9.86], [0.161, 3.307, 5.817], [8.515, 2.015, 5.645], [5.201, 6.996, 11.511], [1.225, 1.762, 12.294], [9.891, 1.145, 10.448], [0.085, 7.514, 14.906], [4.768, 2.342, 14.97], [6.139, 1.609, 8.982], [7.073, 1.446, 6.075], [10.377, 5.223, 7.57], [4.625, 1.343, 8.273], [3.629, 8.592, 5.929], [6.97, 4.522, 11.971], [6.535, 8.962, 5.924], [9.963, 1.967, 6.347], [4.356, 5.309, 8.188], [0.933, 5.017, 10.942], [9.2, 5.596, 5.25], [9.852, 4.891, 11.129], [3.002, 10.326, 10.045], [5.711, 8.527, 11.217], [9.228, 9.951, 8.575], [1.372, 5.433, 5.297], [4.016, 4.548, 5.178], [2.956, 5.472, 7.39], [5.168, 4.098, 7.464], [2.117, 0.875, 7.794], [6.42, 3.942, 17.255], [3.246, 7.139, 5.357], [9.157, 5.873, 8.422], [2.777, 2.443, 9.882], [4.324, 6.986, 23.512], [6.032, 1.642, 18.521], [0.827, 9.8, 23.468], [6.281, -0.195, 19.5], [4.338, 3.299, 19.742], [0.826, 3.181, 21.978], [4.327, 8.432, 21.99], [1.36, 4.556, 13.926], [6.078, 4.596, 21.496], [2.695, 9.59, 19.335], [8.068, 8.795, 13.841], [4.697, 8.898, 14.918], [4.326, 3.18, 21.98], [5.236, 9.673, 12.236], [1.58, 5.688, 16.896], [6.078, 9.845, 21.506], [0.826, 4.546, 23.453], [7.824, 9.8, 23.467], [7.828, 4.547, 23.453], [2.576, 4.594, 21.497], [4.222, 0.45, 19.674], [10.39, 8.674, 17.4], [3.974, 1.819, 18.221], [7.824, 1.742, 23.508], [9.468, 5.991, 12.265], [7.824, 6.987, 23.511], [4.782, 6.656, 16.496], [6.075, 5.842, 23.083], [9.014, 8.623, 15.551], [4.324, 1.74, 23.511], [0.826, 8.434, 21.993], [0.64, 0.6, 16.68], [2.036, 4.016, 15.716], [2.577, 2.066, 21.695], [9.576, 7.319, 21.701], [7.826, 8.433, 21.992], [9.575, 9.846, 21.511], [6.715, 5.725, 16.16], [6.075, 7.319, 21.7], [2.575, 9.847, 21.508], [9.575, 5.841, 23.083], [9.574, 0.599, 23.092], [2.576, 5.842, 23.083], [2.427, 0.491, 17.87], [9.508, 2.382, 19.282], [0.826, 1.742, 23.507], [9.58, 9.477, 19.259], [6.075, 0.595, 23.09], [4.702, 1.485, 16.353], [1.493, 7.689, 16.434], [1.093, 2.275, 15.814], [7.795, 3.401, 19.839], [0.753, 3.326, 19.793], [0.082, 0.696, 18.704], [1.652, 9.757, 15.512], [9.575, 2.067, 21.697], [4.33, 9.798, 23.464], [7.805, 7.346, 16.335], [4.327, 4.546, 23.453], [2.789, 3.405, 17.642], [6.597, 6.194, 18.42], [0.875, 8.735, 19.898], [5.041, 7.516, 18.325], [9.577, 4.594, 21.495], [6.074, 2.067, 21.696], [7.825, 3.181, 21.978], [2.576, 7.32, 21.7], [4.36, 8.494, 19.94], [6.089, 4.427, 19.246], [2.576, 0.597, 23.09], [7.813, 8.729, 19.868], [0.826, 6.986, 23.512], [7.862, 5.085, 14.667], [8.191, 0.651, 19.179], [5.94, 9.268, 17.892], [6.413, 2.454, 14.831], [2.406, 4.806, 19.176], [2.963, 7.614, 10.188], [7.388, 6.625, 12.879], [1.117, 6.524, 13.116], [7.309, 1.736, 16.865], [9.108, 2.706, 17.396], [8.937, 5.029, 9.78], [4.032, 1.444, 13.823], [4.248, 5.762, 19.211], [9.186, 1.236, 13.039], [3.239, 9.998, 13.866], [9.101, 0.132, 16.137], [9.611, 3.38, 11.781], [3.018, 5.822, 12.185], [7.309, 8.41, 11.348], [7.484, 10.4, 12.396], [8.04, 3.278, 13.511], [2.485, 3.516, 11.765]]}, "run_times": ["melt and quench of 2 cells with the learned potential PET-MAD, 64 runs (166 atoms): 2,122 to 6,489 s each on 4 vCPUs (AMD EPYC, Intel Xeon).", "r²SCAN relaxation, 128 runs (166 atoms): 437 to 18,633 s each on 16 vCPUs (AMD EPYC, Intel Xeon).", "HSE06 single point, 4 runs (166 atoms): 492 to 839 s each on 16 vCPUs (AMD EPYC)."]}